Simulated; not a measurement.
{"formula": "K2NbCl4F2", "space_group": "C2/m", "property": "relaxed structure and formation energy", "method": {"name": "r²SCAN+rVV10", "program": "dft"}, "notes": ["A learned potential took the relaxation's first steps, and DFT finished it. No distortion of lower symmetry was looked for, except any that an order of spins or orbitals brings, so the crystal may be unstable against one.", "The hull is built from a list of measured and predicted phases of these elements, in the same method. Most of those were relaxed by a learned potential and then loosely by DFT, which in a few left the potential's cell as it was.", "In our tests the cohesive energies of 22 transition metals missed by 0.4 eV per atom on average, and a compound carries its elements' errors in proportion.", "A label such as Cl1 counts that element's sites, in the structure's order.", "The formation energy is relative to bcc K, bcc Nb, Cl₂ molecules and F₂ molecules.", "Our list of phases has no other structure of this formula, so none was compared.", "Its gap is called direct or indirect in the zone of the magnetic cell, which is twice as large as the crystal's primitive cell and folds its bands.", "Without a U, the gap in r²SCAN+rVV10 of a compound with moments on an open d shell can be several times too narrow.", "r²SCAN+rVV10 can choose the wrong magnetic order, or give one to a crystal that really has none."], "structure": {"cell": {"a": 8.561, "b": 9.885, "c": 6.488, "beta": 130.22}, "sites": [["K", "4g", 0, 0.2169, 0], ["Nb", "2c", 0, 0, 0.5], ["Cl", "4h", 0, 0.2481, 0.5], ["Cl", "4i", 0.2902, 0, 0.9852], ["F", "4i", 0.1704, 0, 0.4057]], "relaxed_in": "r²SCAN+rVV10", "before_relaxation": {"source": "a calculated one, made by putting other elements into a structure from the Materials Project or the Crystallography Open Database and relaxing it with the learned potential PET-OMat", "space_group": "C2/m", "cell": {"a": 9.255, "b": 10.26, "c": 6.789, "beta": 132.8}, "sites": [["K", "4g", 0, 0.2169, 0], ["Nb", "2c", 0, 0, 0.5], ["Cl", "4h", 0, 0.2401, 0.5], ["Cl", "4i", 0.3, 0, 0.9784], ["F", "4i", 0.1448, 0, 0.3846]]}}, "values": {"formation_energy_eV_per_atom": -2.437, "energy_above_hull_meV_per_atom": 0, "cohesive_energy_eV_per_atom": 4.17, "band_gap_eV": 1.29, "gap_is_direct": true, "least_direct_gap_eV": 1.29, "density_g_per_cm3": 2.78, "volume_Å3_per_atom": 23.29, "magnetic_order": "antiferromagnetic", "kind_of_order_is_decided_in_this_method": true, "net_moment_μB_per_formula_unit": 0.0, "dimensions_of_bonding": 3, "is_polar": false, "nearest_neighbours_Å": {"Nb–F": 1.91, "Nb–Cl": 2.45, "K–F": 2.95}, "neighbours": {"K": "2 F at 2.95 Å (87° apart) and 8 Cl at 3.26 to 3.33 Å", "Nb": "2 F at 1.91 Å (180° apart) and 4 Cl at 2.45 Å [NbF₂Cl₄ octahedron, angles 87 to 93°]", "Cl1": "1 Nb at 2.45 Å and 4 K (2 at 3.26 and 2 at 3.32 Å)", "Cl2": "1 Nb at 2.45 Å and 4 K (2 at 3.29 and 2 at 3.33 Å)", "F": "1 Nb at 1.91 Å and 2 K at 2.95 Å"}, "shortest_distances_of_other_pairs_Å": {"K–Nb": 3.89}, "lowest_mixture_of_other_formulas": [{"formula": "K2NbCl6", "space_group": "P4/mnc", "share_of_atoms": 0.543, "formation_energy_eV_per_atom": -1.969, "structure_is_from": "the Materials Project"}, {"formula": "K2NbF7", "space_group": "P2_1/c", "share_of_atoms": 0.318, "formation_energy_eV_per_atom": -3.414, "structure_is_from": "the Materials Project"}, {"formula": "K2Nb3Cl9", "space_group": "C2/m", "share_of_atoms": 0.089, "formation_energy_eV_per_atom": -1.832, "structure_is_from": "the Materials Project"}, {"formula": "KCl", "space_group": "Fm-3m", "share_of_atoms": 0.051, "formation_energy_eV_per_atom": -2.288, "structure_is_from": "the Materials Project"}], "energy_above_that_mixture_meV_per_atom": -6}, "notes_on_the_results": {"notes": ["The relaxed crystal is itself among the listed phases, one from our own calculations."], "on_the_method": {"known_error": "On compounds with a large volume per atom in our tests, it missed measured formation enthalpies by 0.06 eV per atom and volumes by 1.7% on average. Its competing phases and elements may have used any of our builds. Put on one zero, their energies agreed within 0.13 meV per atom in nine of ten, but about one magnetic run in fifty ended in another state."}}, "run_times": {"relaxation_and_ground_state": ["r²SCAN+rVV10 single point, 10 runs: from 8 s (9 atoms, 3×3×3 k-mesh, light settings) to 22 s (9 atoms, 72 k-points, spin-polarised, light settings) on 4 vCPUs, summing to 2.4 min.", "r²SCAN+rVV10 single point, 10 runs (spin-polarised): from 5 s (18 atoms, 18 k-points, light settings) to 13 s (9 atoms, 200 k-points) on 16 vCPUs, summing to 81 s.", "r²SCAN+rVV10 relaxation, 3 runs (spin-polarised): from 9 s (9 atoms, 48 k-points, 7 steps) to 20 s (18 atoms, 30 k-points, 7 steps) on 16 vCPUs, summing to 39 s.", "r²SCAN+rVV10 single point with band energies, 3 runs (18 atoms, 100 k-points, spin-polarised): from 14 s (bands at 30 k-points) to 29 s (bands at 72 k-points) on 16 vCPUs, summing to 60 s.", "Together these used 58 vCPU-minutes."]}}